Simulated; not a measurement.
{"formula": "Cs2Au3H6", "space_group": "C2/m", "property": "Mössbauer parameters", "of": {"nucleus": "197Au"}, "method": {"name": "r²SCAN", "program": "dft", "known_error": "Those of linear gold(I) were 11 to 38% too small, and those of square-planar gold(III) up to 1.9 mm/s off, most of all where the measured one is near zero."}, "notes": ["Spin–orbit coupling is left out, which can move the gradients at and beside Au. In our tests it moved some heavy elements' by next to nothing, and Bi's in Bi₂Se₃ by over half.", "The line was fitted to shifts from −1.47 to +2.45 mm/s, so one outside that range may be further off."], "values": {"sites": {"Au1": {"isomer_shift_mm_per_s": null, "quadrupole_splitting_mm_per_s": -6.43, "Vzz_1e21_V_per_m2": -58.6, "asymmetry": 0.46, "Vzz_axis": "towards a neighbouring H"}, "Au2": {"isomer_shift_mm_per_s": null, "quadrupole_splitting_mm_per_s": -7.29, "Vzz_1e21_V_per_m2": -66.4, "asymmetry": 0.47, "Vzz_axis": "towards a neighbouring H"}}}, "structure": {"cell": {"a": 12.226, "b": 4.929, "c": 7.97, "beta": 105.43}, "sites": [["Cs", "4i", 0.3166, 0, 0.2682], ["Au", "2a", 0, 0, 0], ["Au", "4i", 0.4222, 0, 0.8437], ["H", "4i", 0.0107, 0, 0.46], ["H", "4i", 0.1083, 0, 0.9153], ["H", "4i", 0.3278, 0, 0.6522]], "relaxed_in": "r²SCAN", "starting_structure": "a calculated one from the Alexandria database"}, "ground_state": {"method": "r²SCAN", "program": "dft", "energy_above_hull_meV_per_atom": 48, "magnetic_order": "none"}, "notes_on_the_results": {"notes": ["The parameters are for atoms at rest. Velocities are for the γ ray of 77.3 keV. The splitting has the sign of eQVzz, for the ground level's tabulated quadrupole moment Q of +547 mb (Stone, IAEA, INDC(NDS)-0833, 2021). A site's number counts its element's sites in the structure's order.", "At Au1 the isomer shift comes out as +3.31 mm/s.", "At Au2 the isomer shift comes out as +3.60 mm/s.", "By Löwdin's projections in the DFT code, Au1's d orbitals hold 9.57 electrons, and dxy + dx²−y² − (dxz + dyz)/2 − dz² is +0.28, with z along the axis of Vzz; Au2's d orbitals hold 9.71 electrons, and dxy + dx²−y² − (dxz + dyz)/2 − dz² is +0.15, with z along the axis of Vzz. These counts move charge from anions to cations, so they compare only between sites with like neighbours, and to about 0.03 electron. A positive imbalance makes Vzz more positive, but uneven p orbitals, which aren't counted, often outweigh it.", "The isomer shift is against a source in Pt, from the density at the nucleus by a straight line that is fitted to the measured shifts of 12 sites. It misses those by nearly a fifth of their range, so the shift isn't given as a value.", "The remaining notes are on the crystal's structure and ground state.", "The crystal's relaxation began in space group C2/c with 22 atoms in the primitive cell, and ended within 0.03 Å of the higher symmetry of space group C2/m."]}, "run_times": {"this_property": ["r²SCAN single point with electric field gradients (11 atoms, 972 k-points): 1.7 min on 4 vCPUs (Intel Xeon).", "r²SCAN single point with electric field gradients on a coarser k-mesh as a check (11 atoms, 432 k-points): 46 s on 4 vCPUs (Intel Xeon).", "r²SCAN single point (11 atoms, 432 k-points): 19 s on 16 vCPUs (Intel Xeon).", "Together these used 15 vCPU-minutes."]}}